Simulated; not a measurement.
{"formula": "Pb3Bi2S6", "space_group": "Cmcm", "property": "relaxed structure and ground state", "method": {"name": "LDA", "program": "dft", "in_general": "The crystal is relaxed with density functional theory in a plane-wave PAW code, using LDA, the local density approximation, with spin. DFT starts from a learned potential's guess (PET-MAD or PET-OMat) where that lies near the starting structure, and from the starting structure too where the guess goes far. A few collinear magnetic orders are tried wherever a moment survives, and the relaxation keeps the starting symmetry unless such an order lowers it. All this is at 0 K, for perfectly ordered crystals, without zero-point energy, spin–orbit coupling, a Hubbard U or long-range dispersion forces.", "caveats": ["Spin–orbit coupling, which is left out, may narrow or close this gap. In our tests on 266 insulators with bismuth, pooled over methods from PBE and r²SCAN to hybrids and G₀W₀, it took 0.45 eV off the gap in the median, and up to 1.7.", "Its PAW files were made for PBE, and in tests two programs' LDA formation energies typically differed by 0.01 eV per atom, and by 0.02 in oxides.", "The real crystal has Pb and Bi mixed almost equally on two sites. This is an ordered model of it, with Bi on the one that it seems to prefer."]}, "values": {"volume_Å3_per_atom": 24.61, "density_g_per_cm3": 7.56, "formation_energy_eV_per_atom": -0.475, "band_gap_eV": 0.51, "least_direct_gap_eV": 0.51, "magnetic_order": "none"}, "structure": {"cell": {"a": 4.027, "b": 13.216, "c": 20.347}, "sites": [["Pb", "4c", 0, 0.1749, 0.25], ["Bi", "8f", 0, 0.0847, 0.6339], ["Pb", "8f", 0, 0.3571, 0.5455], ["S", "4a", 0, 0, 0], ["S", "4c", 0, 0.8234, 0.25], ["S", "8f", 0, 0.2751, 0.1018], ["S", "8f", 0, 0.449, 0.666]], "relaxed_in": "LDA", "starting_structure": "a guess, made by exchanging Pb and Bi on two sites of an entry of the Crystallography Open Database", "before_relaxation": {"space_group": "Cmcm", "cell": {"a": 4.09, "b": 13.58, "c": 20.51}, "sites": [["Pb", "4c", 0, 0.1632, 0.25], ["Bi", "8f", 0, 0.082, 0.6428], ["Pb", "8f", 0, 0.3622, 0.5441], ["S", "4a", 0, 0, 0], ["S", "4c", 0, 0.81, 0.25], ["S", "8f", 0, 0.275, 0.087], ["S", "8f", 0, 0.457, 0.673]]}}, "notes_on_the_results": {"notes": ["Relaxed Pb₃Bi₂S₆: space group Cmcm, 22 atoms in the primitive cell, 24.61 Å³ per atom, 7.56 g/cm³", "Neighbours: Pb1 has 8 S (2 at 2.81, 4 at 3.11 and 2 at 3.29 Å). Bi has 6 S at 2.66 to 2.95 Å [BiS₆ octahedron, uneven bonds, angles 85 to 95°]. Pb2 has 6 S at 2.74 to 3.19 Å [PbS₆ octahedron, uneven bonds, angles 85 to 100°]. S1 has 4 Pb at 2.91 Å and 2 Bi at 2.95 Å. S2 has 2 Bi at 2.66 Å and 2 Pb at 2.81 Å. S3 has 2 Bi at 2.81 Å and 4 Pb (2 at 2.90, 1 at 3.19 and 1 at 3.29 Å). S4 has 3 Pb (1 at 2.74 and 2 at 3.11 Å) and 2 Bi at 2.77 Å. The shortest Pb–Pb distance is 3.94 Å.", "DFT ends in this structure both from the starting structure and from a learned potential's guess.", "Formation energy: −0.475 eV per atom, from fcc Pb (space group Fm-3m), rhombohedral Bi (space group R-3m) and orthorhombic S₈ (space group Fddd).", "Magnetism: no moments survive from a start with parallel spins.", "Band gap (LDA): 0.51 eV, direct, at the zone-boundary point k = (0, 1, 0). Spin–orbit coupling, which is left out, may narrow or close this gap. In our tests on 266 insulators with bismuth, pooled over methods from PBE and r²SCAN to hybrids and G₀W₀, it took 0.45 eV off the gap in the median, and up to 1.7. Here k is in the reciprocal axes of the conventional cell."]}, "run_times": {"this_calculation": ["The learned potential PET-MAD, first guess at the structure, which DFT may not use (22 atoms): 9 s on 4 vCPUs (Intel Xeon).", "LDA single point, 3 runs (22 atoms): from 17 s (80 k-points) to 21 s (24 k-points, spin-polarised) on 4 vCPUs (AMD EPYC), summing to 56 s.", "LDA relaxation (22 atoms, 40 k-points, 9 steps): 11 s on 16 vCPUs (AMD EPYC).", "LDA relaxation (22 atoms, 24 k-points, 8 steps): 26 s on 4 vCPUs (AMD EPYC).", "LDA single point with band energies (22 atoms, 48 k-points, bands at 62 k-points): 16 s on 16 vCPUs (AMD EPYC).", "LDA single point with band energies (22 atoms, 48 k-points, bands at 13 k-points): 20 s on 4 vCPUs (AMD EPYC).", "Together these used 15 vCPU-minutes."]}}